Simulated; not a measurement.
{"formula": "Sc8CN3", "space_group": "R-3m", "property": "orbital make-up of the electronic states", "method": {"name": "r²SCAN, with Löwdin's projections of the states", "program": "our DFT code", "known_error": "In our tests on 61 crystals, our DFT code and VASP agreed within 0.05 eV on a centre and 1 point on a share nine times in ten, but another choice of orbitals often changes a share by 10 to 60% of itself, and typically moves a centre by 0.1 eV, or by 0.3 for an early metal's d and 0.7 for a metal's p."}, "notes": ["Our DFT code projects the states on free atoms' orbitals, made orthogonal by Löwdin's method, and our own script averages over energy, so counts and shares are approximate.", "A shell's centre is the mean energy of the middle 80% of its filled states, over all its element's atoms, and its marks are the means around their 10% and 90% points. Its count includes its share of the bonds, so a formally empty shell has one too.", "What a shell has below the lowest energy that is counted, as in the 2s bands of N, O and F, is left out, so its count can be short.", "Energies are from the Fermi level, and states are counted down to −12 eV. A shell may have gaps between its marks, so its centre is a mean and needn't be a level. Weight in a distant band can pull a mark far out, and the centre too.", "Densities of states are of both spins, and are converged to about 5%, except beside narrow peaks and in dips. Those at the Fermi level are averaged over about 0.1 eV, so beside a steep edge they take in its tail.", "The rest of the states lies in shells that aren't named, such as most elements' outer s, or in no orbital, as between the atoms. Most metals' empty p shells aren't projected on, so their neighbours' counts and shares take in part of that weight.", "The d shell of Sc is wide enough to take in part of the neighbours' states, so its weight in the filled states and at the Fermi level can be too high."], "structure": {"cell": {"a": 6.489, "c": 16.127}, "sites": [["Sc", "6c", 0, 0, 0.2579], ["Sc", "18h", 0.1657, 0.8343, 0.5906], ["C", "3a", 0, 0, 0], ["N", "9e", 0.5, 0, 0]], "relaxed_in": "r²SCAN", "starting_structure": "a calculated one from the Alexandria database"}, "values": {"filled_shells": {"Sc 3d": {"electrons_per_atom": 1.7, "centre_eV": -2.12, "lower_mark_eV": -4.9, "upper_mark_eV": -0.2}, "C 2p": {"electrons_per_atom": 3.5, "centre_eV": -2.69, "lower_mark_eV": -3.9, "upper_mark_eV": -1.7}, "N 2p": {"electrons_per_atom": 4.2, "centre_eV": -4.3, "lower_mark_eV": -5.1, "upper_mark_eV": -3.2}}, "states_at_the_fermi_level_per_eV_per_atom": 0.59, "mean_states_per_eV_per_atom_in_ranges_from_the_fermi_level": {"−1.5 to 0 eV": 0.52, "−0.3 to 0 eV": 0.49, "0 to 0.3 eV": 0.75, "0 to 1.5 eV": 0.7}, "shares_at_the_fermi_level_percent": {"Sc 3d": 92, "N 2p": 1, "C 2p": 1, "the rest": 6}, "states_at_the_fermi_level_per_eV_per_atom_of_its_element": {"Sc 3d": 0.81, "C 2p": 0.049, "N 2p": 0.027}}, "ground_state": {"method": "r²SCAN", "program": "our DFT code", "energy_above_hull_meV_per_atom": 25, "magnetic_order": "none"}, "notes_on_the_results": {"notes": ["Within 1.5 eV of the Fermi level the density of states, per eV and atom and averaged over about 0.1 eV, is highest (1.08) at +0.90 eV. It stays above half of that from +0.53 to +1.18 eV. Within 1.5 eV of the Fermi level it is lowest (0.30) at −1.45 eV."]}, "run_times": {"this_property": ["Our DFT code, r²SCAN single point with density of states (12 atoms, 7×7×7 k-mesh, 13×13×13 k-mesh for the density of states): 18 s on 16 vCPUs (AMD EPYC)."]}}